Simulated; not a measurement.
{"formula": "Rb3Np3SnSe8", "space_group": "P2/m", "property": "orbital make-up of the electronic states", "method": {"name": "r²SCAN+rVV10, with Löwdin's projections of the states", "program": "our DFT code", "known_error": "In our tests on 61 crystals, our DFT code and VASP agreed within 0.05 eV on a centre and 1 point on a share nine times in ten, but another choice of orbitals often changes a share by 10 to 60% of itself, and typically moves a centre by 0.1 eV, or by 0.3 for an early metal's d and 0.7 for a metal's p."}, "notes": ["Our DFT code projects the states on free atoms' orbitals, made orthogonal by Löwdin's method, and our own script averages over energy, so counts and shares are approximate.", "A shell's centre is the mean energy of the middle 80% of its filled states, over all its element's atoms, and its marks are the means around their 10% and 90% points. Its count includes its share of the bonds, so a formally empty shell has one too.", "In reality the 5f states of Np are much changed by spin–orbit coupling and by correlation, which are left out, so their figures are only a rough guide.", "Densities of states are of both spins, and are converged to about 5%, except beside narrow peaks and in dips. Those at the Fermi level are averaged over about 0.1 eV, so beside a steep edge they take in its tail.", "The empty d shell of Rb isn't projected on, though those of Ca, Sr and Ba are. So the other atoms' figures take in part of that weight, and can read up to about a fifth higher than they would beside one of those three.", "The rest of the states lies in shells that aren't named, such as most elements' outer s, or in no orbital, as between the atoms. Most metals' empty p shells aren't projected on, so their neighbours' counts and shares take in part of that weight.", "The d shell of Np is wide enough to take in part of the neighbours' states, so its weight in the filled states and at the Fermi level can be too high.", "These states are calculated without spin–orbit coupling, which would split Rb 4p, Se 4p and Sn 5p.", "The remaining notes are on the crystal's structure and ground state.", "A partly filled 5f shell has several states in r²SCAN, and a calculation can end in one that is up to 0.1 eV per atom above the lowest, with another gap and another ranking of the magnetic orders. An order of the 5f electrons can distort a crystal far more here than it really does: in our tests it strained a cubic one by 3.5%.", "The ground state's moments on neptunium are the spins alone, without the orbital moments that spin–orbit coupling brings. The real moments on neptunium, and their order, may be quite different, or they may vanish.", "r²SCAN puts the filled 5f levels of neptunium too high and the empty ones too low, which can close a gap, and then makes its magnetic order unreliable.", "r²SCAN+rVV10 can give a metal moments that are too large, or that the real one lacks, and can choose the wrong order."], "caution": "The crystal's structure or ground state is in some doubt; see the notes after the results.", "values": {"filled_shells": {"Rb 4p": {"electrons_per_atom": 6.0, "centre_eV": -11.53, "lower_mark_eV": -11.9, "upper_mark_eV": -11.4}, "Np 6d": {"electrons_per_atom": 2.0, "centre_eV": null, "lower_mark_eV": null, "upper_mark_eV": -1.7}, "Np 5f": {"electrons_per_atom": 4.1, "centre_eV": -0.88, "lower_mark_eV": -2.1, "upper_mark_eV": -0.3}, "Sn 5s": {"electrons_per_atom": 1.6, "centre_eV": -6.3, "lower_mark_eV": -10.4, "upper_mark_eV": -0.7}, "Sn 5p": {"electrons_per_atom": 1.8, "centre_eV": null, "lower_mark_eV": null, "upper_mark_eV": -2.6}, "Se 4p": {"electrons_per_atom": 4.7, "centre_eV": -2.59, "lower_mark_eV": -3.9, "upper_mark_eV": -1.6}}, "states_at_the_fermi_level_per_eV_per_atom": 0.19, "mean_states_per_eV_per_atom_in_ranges_from_the_fermi_level": {"−1.5 to 0 eV": 0.54, "−0.3 to 0 eV": 0.37, "0 to 0.3 eV": 0.16, "0 to 1.5 eV": 0.4}, "shares_at_the_fermi_level_percent": {"Np 5f": 54, "Se 4p": 30, "Np 6d": 8, "Sn 5s": 6, "the rest": 2}, "states_at_the_fermi_level_per_eV_per_atom_of_its_element": {"Np 6d": 0.075, "Np 5f": 0.52, "Sn 5s": 0.16, "Sn 5p": 0.014, "Se 4p": 0.11}}, "structure": {"cell": {"a": 9.346, "b": 8.465, "c": 12.619, "beta": 97.23}, "sites": [["Rb", "1a", 0, 0, 0], ["Rb", "1h", 0.5, 0.5, 0.5], ["Rb", "4o", 0.2494, 0.2507, 0.2519], ["Np", "1c", 0, 0, 0.5], ["Np", "1e", 0.5, 0.5, 0], ["Np", "4o", 0.2497, 0.2511, 0.75], ["Sn", "1d", 0.5, 0, 0], ["Sn", "1f", 0, 0.5, 0.5], ["Se", "2m", 0.0322, 0, 0.7304], ["Se", "2m", 0.4674, 0, 0.7796], ["Se", "2n", 0.0401, 0.5, 0.7388], ["Se", "2n", 0.4662, 0.5, 0.7657], ["Se", "4o", 0.2142, 0.2402, 0.5194], ["Se", "4o", 0.2929, 0.2378, 0.9843]], "relaxed_in": "r²SCAN+rVV10", "starting_structure": "a calculated one from the Alexandria database"}, "ground_state": {"method": "r²SCAN+rVV10", "program": "our DFT code", "energy_above_hull_meV_per_atom": 25, "magnetic_order": "ferromagnetic", "kind_of_order_is_decided_in_this_method": false}, "notes_on_the_results": {"notes": ["Part of Np 6d lies far down, among the s bands, which pull its lower mark down to −12.8 eV, and can pull its centre too, which comes out at −4.16 eV, so neither is given as a value.", "Part of Sn 5p lies far down, among the s bands, which pull its lower mark down to −12.8 eV, and can pull its centre too, which comes out at −4.84 eV, so neither is given as a value.", "Energies are from the Fermi level, and states are counted down to −12 eV, or −17 for Rb 4p, Np 6d, Sn 5s, Sn 5p and Se 4p. A shell may have gaps between its marks, so its centre is a mean and needn't be a level. Weight in a distant band can pull a mark far out, and the centre too.", "Within 1.5 eV of the Fermi level the density of states, per eV and atom and averaged over about 0.1 eV, is highest (1.59) at −0.70 eV. It stays above half of that from −0.83 to −0.53 eV. Unaveraged, it is under 0.002, as in a gap or a very light band, from about +0.98 to +1.28 eV.", "The remaining notes are on the crystal's structure and ground state.", "The crystal's relaxation began in space group R-3m with 15 atoms in the primitive cell, and didn't keep that symmetry.", "The magnetic order is undecided, since no other order was obtained on this structure.", "Spin–orbit coupling takes the ground state's density of states at the Fermi level from 0.19 to 0.28 per eV per atom."]}, "run_times": {"this_property": ["Our DFT code, r²SCAN+rVV10 single point with density of states (30 atoms, 60 k-points, 336-point k-mesh for the density of states, spin-polarised): 12 min on 16 vCPUs (AMD EPYC)."]}}